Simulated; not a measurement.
{"formula": "Ag2ZnSnTe4", "space_group": "I-4", "property": "electronic permittivity and Born charges", "method": {"name": "HSE06 perturbation theory, with the ions held, on the structure from r²SCAN+rVV10", "program": "dft", "known_error": "In our tests of HSE06 on 19 crystals without moments, the electronic permittivity was typically 2% from the measured one, and at worst 35% too low."}, "notes": ["The structure's stability wasn't tested in HSE06.", "The remaining notes are on the crystal's structure and ground state.", "The ground state's two gaps alone don't show whether spin–orbit coupling has inverted the bands.", "r²SCAN+rVV10 puts Cu's and Ag's filled d levels too high, so such a compound's gap is typically 0.6 to 1.1 eV too narrow, and can close.", "With spin–orbit coupling a gap in r²SCAN+rVV10 is usually too narrow, unless the bands are inverted, so it needn't be nearer the real one than the gap without."], "caution": "Some of these results are doubtful; see the notes after them.", "values": {"electronic_permittivity": null, "refractive_index": null, "principal_refractive_indices": null, "birefringence": null, "reflectance_below_the_gap": null, "electronic_polarisability_Å3_per_formula_unit": null, "electronic_permittivity_tensor": null, "born_charges_e": null}, "structure": {"cell": {"a": 6.388, "c": 12.38}, "sites": [["Ag", "2a", 0, 0, 0], ["Ag", "2c", 0, 0.5, 0.25], ["Zn", "2b", 0, 0, 0.5], ["Sn", "2d", 0, 0.5, 0.75], ["Te", "8g", 0.241, 0.2419, 0.3806]], "relaxed_in": "r²SCAN+rVV10", "starting_structure": "a calculated one, made by putting other elements into a structure from the Materials Project or the Crystallography Open Database and relaxing it with the learned potential PET-OMat"}, "ground_state": {"method": "r²SCAN+rVV10", "program": "dft", "energy_above_hull_meV_per_atom": 18, "magnetic_order": "none"}, "notes_on_the_results": {"notes": ["The numbers that follow are only as calculated, and are too unsure to count as results. The response to a field didn't converge with the k-points of our usual mesh, and no finer one was run.", "Electronic permittivity ε∞, with the ions held: 8.27 in the plane of a and b and 8.49 along c, with a mean of 8.34. Well below the gap and above the vibrations, the mean gives a refractive index of 2.889, and the birefringence is 0.038, with the higher index for a field along c.", "Born charges in e, as means over directions: Ag1 +1.09, Ag2 +1.16, Zn +2.11, Sn +2.70, Te −1.76 (principal values −2.24, −1.70 and −1.35).", "Where the gap without exact exchange is narrow or closed, as it is here, HSE06's electronic permittivity can be far off.", "Spin–orbit coupling may invert the bands, and these values, which leave it out, could then be far off."]}, "run_times": {"this_property": ["HSE06 single point (8 atoms, 32 k-points): 19 s on 16 vCPUs (AMD EPYC).", "HSE06 DFPT permittivity and Born charges with their ground state (8 atoms, 32 k-points): 7.3 min on 32 vCPUs (AMD EPYC).", "Together these used 4.0 vCPU-hours."]}}